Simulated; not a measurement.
{"series": "The ions of TaHₙ, in the gas", "what_changes": "the number of H ligands, n", "about": "These values are gathered from the members' own records, and the series may have further members that aren't given here. A pair of members is compared in the methods that have both. The methods disagree on it if two put it in opposite orders, each by more than any stated margin, and it's otherwise too close to tell if one is within that margin. Signs are counted likewise. A percentage is null where the mean size is within the margin. Agreement between methods doesn't show that they're right.", "quantities": [{"quantity": "the vertical ionisation energy, in eV", "methods_and_checks": ["Single points in PySCF, in a triple-zeta basis with diffuse functions (quadruple zeta for CCSD(T)), on ωB97X-D3(BJ) structures, with a shared spin–orbit shift and, unless the value is vertical, zero-point energy. A member may never have been made. The check that follows covers only the members that are marked as within it. On 24 measured vertical ionisation energies of transition metals' compounds (d⁰ and d¹⁰ halides and oxides, metallocenes and two carbonyls), ωB97M-V is off by a mean of 0.22 eV (2.3%), which passes the limit of 5% that was set beforehand, as do its trends."], "members": [{"member": "TaH", "note": "The methods disagree on the spin of TaH: the quintet is lower in PBE0-D3(BJ) and r²SCAN-D4, by up to 0.21 eV. The relaxed TaH is taken as the triplet in every method. The spin–orbit shift, which is only rough for a transition metal's ions, is 0.16 eV for this value.", "ωB97M-V": 7.33, "PBE0-D3(BJ)": 7.09, "r²SCAN-D4": 7.21, "B2GP-PLYP-D3(BJ)": 7.22, "CCSD(T)": 7.32}, {"member": "TaH2", "note": "The doublet of TaH2 lies too close to its quartet to be sure of its spin.", "ωB97M-V": 7.46, "PBE0-D3(BJ)": 7.56, "r²SCAN-D4": 7.59, "B2GP-PLYP-D3(BJ)": 7.4, "CCSD(T)": 7.44}, {"member": "TaH3", "ωB97M-V": 7.94, "PBE0-D3(BJ)": 7.99, "r²SCAN-D4": 8.02, "B2GP-PLYP-D3(BJ)": 7.89, "CCSD(T)": 7.9}, {"member": "TaH4", "ωB97M-V": 7.94, "PBE0-D3(BJ)": 7.91, "r²SCAN-D4": 7.9, "B2GP-PLYP-D3(BJ)": 7.85, "CCSD(T)": 7.84}, {"member": "TaH5", "ωB97M-V": 11.06, "PBE0-D3(BJ)": 10.85, "r²SCAN-D4": 10.73, "B2GP-PLYP-D3(BJ)": 11.07, "CCSD(T)": 11.06}], "agreement": {"margin": 0.05, "all methods": {"on_each_member's_sign": {"agree": 5, "disagree": 0}, "on_each_pair's_order": {"agree": 9, "disagree": 0, "too_close_to_tell": 1}}, "PBE0-D3(BJ) against ωB97M-V": {"on_each_member's_sign": {"agree": 5, "disagree": 0}, "on_each_pair's_order": {"agree": 9, "disagree": 0, "too_close_to_tell": 1}, "mean_difference": -0.066, "mean_absolute_difference_as_percent_of_the_mean_size": 1.5, "mean_absolute_difference_in_changes_between_members_as_percent_of_their_mean_size": 11.8}, "r²SCAN-D4 against ωB97M-V": {"on_each_member's_sign": {"agree": 5, "disagree": 0}, "on_each_pair's_order": {"agree": 9, "disagree": 0, "too_close_to_tell": 1}, "mean_difference": -0.056, "mean_absolute_difference_as_percent_of_the_mean_size": 1.7, "mean_absolute_difference_in_changes_between_members_as_percent_of_their_mean_size": 14.1}, "B2GP-PLYP-D3(BJ) against ωB97M-V": {"on_each_member's_sign": {"agree": 5, "disagree": 0}, "on_each_pair's_order": {"agree": 9, "disagree": 0, "too_close_to_tell": 1}, "mean_difference": -0.06, "mean_absolute_difference_as_percent_of_the_mean_size": 0.8, "mean_absolute_difference_in_changes_between_members_as_percent_of_their_mean_size": 3.5}, "CCSD(T) against ωB97M-V": {"on_each_member's_sign": {"agree": 5, "disagree": 0}, "on_each_pair's_order": {"agree": 9, "disagree": 0, "too_close_to_tell": 1}, "mean_difference": -0.034, "mean_absolute_difference_as_percent_of_the_mean_size": 0.4, "mean_absolute_difference_in_changes_between_members_as_percent_of_their_mean_size": 2.9}}}, {"quantity": "the adiabatic ionisation energy, in eV", "methods_and_checks": ["Single points in PySCF, in a triple-zeta basis with diffuse functions (quadruple zeta for CCSD(T)), on ωB97X-D3(BJ) structures, with a shared spin–orbit shift and, unless the value is vertical, zero-point energy. A member may never have been made. Each ion has the lowest form that any start reached. Other isomers weren't searched for, and may lie lower. The check that follows covers only the members that are marked as within it. On 23 measured adiabatic ionisation energies of transition metals' compounds (small oxides, carbonyls, Cp compounds and three monofluorides), ωB97M-V is off by a mean of 0.22 eV (2.9%), which passes the limit of 5% that was set beforehand, as do its trends."], "members": [{"member": "TaH", "note": "The methods disagree on the spin of TaH: the quintet is lower in PBE0-D3(BJ) and r²SCAN-D4, by up to 0.21 eV. The relaxed TaH is taken as the triplet in every method. The spin–orbit shift, which is only rough for a transition metal's ions, is 0.16 eV for this value.", "ωB97M-V": 7.33, "PBE0-D3(BJ)": 7.09, "r²SCAN-D4": 7.21, "B2GP-PLYP-D3(BJ)": 7.22, "CCSD(T)": 7.32}, {"member": "TaH2", "note": "The doublet of TaH2 lies too close to its quartet to be sure of its spin.", "ωB97M-V": 7.34, "PBE0-D3(BJ)": 7.46, "r²SCAN-D4": 7.48, "B2GP-PLYP-D3(BJ)": 7.3, "CCSD(T)": 7.35}, {"member": "TaH3", "ωB97M-V": 7.74, "PBE0-D3(BJ)": 7.8, "r²SCAN-D4": 7.82, "B2GP-PLYP-D3(BJ)": 7.71, "CCSD(T)": 7.76}, {"member": "TaH4", "ωB97M-V": 7.9, "PBE0-D3(BJ)": 7.89, "r²SCAN-D4": 7.88, "B2GP-PLYP-D3(BJ)": 7.83, "CCSD(T)": 7.85}, {"member": "TaH5", "note": "TaH5⁺ has 1 new H–H contact at a bonding distance (0.80 Å). So this value isn't comparable with an intact ion's.", "ωB97M-V": 8.52, "PBE0-D3(BJ)": 8.46, "r²SCAN-D4": 8.49, "B2GP-PLYP-D3(BJ)": 8.46, "CCSD(T)": 8.51}], "agreement": {"margin": 0.05, "all methods": {"on_each_member's_sign": {"agree": 5, "disagree": 0}, "on_each_pair's_order": {"agree": 9, "disagree": 0, "too_close_to_tell": 1}}, "PBE0-D3(BJ) against ωB97M-V": {"on_each_member's_sign": {"agree": 5, "disagree": 0}, "on_each_pair's_order": {"agree": 9, "disagree": 0, "too_close_to_tell": 1}, "mean_difference": -0.026, "mean_absolute_difference_as_percent_of_the_mean_size": 1.3, "mean_absolute_difference_in_changes_between_members_as_percent_of_their_mean_size": 28.6}, "r²SCAN-D4 against ωB97M-V": {"on_each_member's_sign": {"agree": 5, "disagree": 0}, "on_each_pair's_order": {"agree": 9, "disagree": 0, "too_close_to_tell": 1}, "mean_difference": 0.01, "mean_absolute_difference_as_percent_of_the_mean_size": 1.0, "mean_absolute_difference_in_changes_between_members_as_percent_of_their_mean_size": 21.4}, "B2GP-PLYP-D3(BJ) against ωB97M-V": {"on_each_member's_sign": {"agree": 5, "disagree": 0}, "on_each_pair's_order": {"agree": 9, "disagree": 0, "too_close_to_tell": 1}, "mean_difference": -0.062, "mean_absolute_difference_as_percent_of_the_mean_size": 0.8, "mean_absolute_difference_in_changes_between_members_as_percent_of_their_mean_size": 6.5}, "CCSD(T) against ωB97M-V": {"on_each_member's_sign": {"agree": 5, "disagree": 0}, "on_each_pair's_order": {"agree": 9, "disagree": 0, "too_close_to_tell": 1}, "mean_difference": -0.008, "mean_absolute_difference_as_percent_of_the_mean_size": 0.3, "mean_absolute_difference_in_changes_between_members_as_percent_of_their_mean_size": 5.4}}}, {"quantity": "the adiabatic electron affinity, in eV", "methods_and_checks": ["Single points in PySCF, in a triple-zeta basis with diffuse functions (quadruple zeta for CCSD(T)), on ωB97X-D3(BJ) structures, with a shared spin–orbit shift and, unless the value is vertical, zero-point energy. A member may never have been made. Each ion has the lowest form that any start reached. Other isomers weren't searched for, and may lie lower. The check that follows covers only the members that are marked as within it. On 36 measured adiabatic electron affinities of transition metals' compounds (mostly oxides and carbonyls, with only two halides), ωB97M-V is off by a mean of 0.20 eV (9.8%), which passes the limit of 12% that was set beforehand, as do its trends."], "members": [{"member": "TaH", "note": "The methods disagree on the spin of TaH: the quintet is lower in PBE0-D3(BJ) and r²SCAN-D4, by up to 0.21 eV. The relaxed TaH is taken as the triplet in every method.", "ωB97M-V": 0.7, "PBE0-D3(BJ)": 0.89, "r²SCAN-D4": 0.77, "B2GP-PLYP-D3(BJ)": 0.65, "CCSD(T)": 0.79}, {"member": "TaH2", "note": "The methods disagree on the spin of TaH2⁻: the quintet is lower in PBE0-D3(BJ) and r²SCAN-D4, by up to 0.20 eV. The relaxed TaH2⁻ is taken as the triplet in every method. In r²SCAN-D4 the vertical affinity is above the adiabatic one, by up to 0.13 eV in electronic energy, which a method's own lowest structures and states couldn't give. These are single points on ωB97X-D3(BJ)'s, so at least one of the two values is poor there. Its own record has more doubts.", "ωB97M-V": 0.91, "PBE0-D3(BJ)": 0.79, "r²SCAN-D4": 0.77, "B2GP-PLYP-D3(BJ)": 0.82, "CCSD(T)": 1.06}, {"member": "TaH3", "ωB97M-V": 0.85, "PBE0-D3(BJ)": 0.93, "r²SCAN-D4": 0.97, "B2GP-PLYP-D3(BJ)": 0.76, "CCSD(T)": 0.87}, {"member": "TaH4", "ωB97M-V": 1.28, "PBE0-D3(BJ)": 1.29, "r²SCAN-D4": 1.37, "B2GP-PLYP-D3(BJ)": 1.18, "CCSD(T)": 1.27}, {"member": "TaH5", "ωB97M-V": 1.4, "PBE0-D3(BJ)": 1.34, "r²SCAN-D4": 1.33, "B2GP-PLYP-D3(BJ)": 1.27, "CCSD(T)": 1.37}], "agreement": {"margin": 0.05, "all methods": {"on_each_member's_sign": {"agree": 5, "disagree": 0}, "on_each_pair's_order": {"agree": 6, "disagree": 2, "too_close_to_tell": 2}}, "PBE0-D3(BJ) against ωB97M-V": {"on_each_member's_sign": {"agree": 5, "disagree": 0}, "on_each_pair's_order": {"agree": 6, "disagree": 2, "too_close_to_tell": 2}, "mean_difference": 0.02, "mean_absolute_difference_as_percent_of_the_mean_size": 8.9, "mean_absolute_difference_in_changes_between_members_as_percent_of_their_mean_size": 41.5}, "r²SCAN-D4 against ωB97M-V": {"on_each_member's_sign": {"agree": 5, "disagree": 0}, "on_each_pair's_order": {"agree": 7, "disagree": 1, "too_close_to_tell": 2}, "mean_difference": 0.014, "mean_absolute_difference_as_percent_of_the_mean_size": 9.5, "mean_absolute_difference_in_changes_between_members_as_percent_of_their_mean_size": 37.2}, "B2GP-PLYP-D3(BJ) against ωB97M-V": {"on_each_member's_sign": {"agree": 5, "disagree": 0}, "on_each_pair's_order": {"agree": 10, "disagree": 0}, "mean_difference": -0.092, "mean_absolute_difference_as_percent_of_the_mean_size": 8.9, "mean_absolute_difference_in_changes_between_members_as_percent_of_their_mean_size": 9.3}, "CCSD(T) against ωB97M-V": {"on_each_member's_sign": {"agree": 5, "disagree": 0}, "on_each_pair's_order": {"agree": 10, "disagree": 0}, "mean_difference": 0.044, "mean_absolute_difference_as_percent_of_the_mean_size": 5.8, "mean_absolute_difference_in_changes_between_members_as_percent_of_their_mean_size": 25.1}}}, {"quantity": "the peak of the total cross section for ionisation by electrons, in Å²", "methods_and_checks": ["The binary-encounter-Bethe (BEB) model, on PySCF's Hartree–Fock orbitals with its threshold moved to DFT's ionisation energy, or on G₀W₀'s levels from ωB97X-D3(BJ). Both have core potentials beyond Ne. On 1 measured peak cross section of a transition metal's compound, BEB on Hartree–Fock's levels is off by 0.30 Å² (2.0%), but that is too few to judge."], "members": [{"member": "TaH", "note": "The methods disagree on the spin of TaH: the quintet is lower in PBE0-D3(BJ) and r²SCAN-D4, by up to 0.21 eV. The relaxed TaH is taken as the triplet in every method.", "BEB on Hartree–Fock's levels": 6.77, "BEB on G₀W₀'s levels": 8.09}, {"member": "TaH2", "note": "The doublet of TaH2 lies too close to its quartet to be sure of its spin.", "BEB on Hartree–Fock's levels": 7.24, "BEB on G₀W₀'s levels": 7.98}, {"member": "TaH3", "BEB on Hartree–Fock's levels": 7.0, "BEB on G₀W₀'s levels": 7.7}, {"member": "TaH4", "BEB on Hartree–Fock's levels": 7.04, "BEB on G₀W₀'s levels": 7.71}, {"member": "TaH5", "BEB on Hartree–Fock's levels": 7.42, "BEB on G₀W₀'s levels": 7.82}], "agreement": {"BEB on G₀W₀'s levels against BEB on Hartree–Fock's levels": {"on_each_member's_sign": {"agree": 5, "disagree": 0}, "on_each_pair's_order": {"agree": 5, "disagree": 5}, "mean_difference": 0.766, "mean_absolute_difference_as_percent_of_the_mean_size": 10.8, "mean_absolute_difference_in_changes_between_members_as_percent_of_their_mean_size": 124.0}}}, {"quantity": "the mean static electronic polarisability, in Å³", "methods_and_checks": ["ωB97M-V without its VV10 term, in PySCF, with all electrons in x2c-TZVPPall and diffuse functions. The polarisability is the electronic part alone, from the dipole in small static fields. The check that follows covers only the members that are marked as within it. On 16 measured polarisabilities (of hydrides, halides, three metallocenes and OsO4), ωB97M-V is off by a mean of 0.31 Å³ (3.6%), which passes the limit of 6% that was set beforehand, as do its trends."], "members": [{"member": "TaH", "note": "The methods disagree on the spin of TaH: the quintet is lower in PBE0-D3(BJ) and r²SCAN-D4, by up to 0.21 eV. The relaxed TaH is taken as the triplet in every method.", "ωB97M-V": 11.5}, {"member": "TaH2", "note": "The doublet of TaH2 lies too close to its quartet to be sure of its spin.", "ωB97M-V": 9.47}, {"member": "TaH3", "ωB97M-V": 8.15}, {"member": "TaH4", "ωB97M-V": 7.52}, {"member": "TaH5", "ωB97M-V": 7.36}]}]}